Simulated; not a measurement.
{"what": "The passage of one C atom through graphene with a single C vacancy.", "series": ["Non-metal atoms through graphene with a single C vacancy (the atom changes)", "C atoms through openings in graphene (the opening changes)"], "method": "Plane-wave PAW DFT in VASP 6.6.1, with Gaussian smearing of 0.05 eV, and a correction of the energy for the cell's dipole. Structures, and every value that names no other method, are from r²SCAN+rVV10 on a shifted 2×2 k-mesh, at its own lattice constant. Structures, paths and vibrations are on quicker settings (450 eV, coarser grids and softer datasets), and the values under energies are single points at 500 eV. At each minimum and top the next lower total moment was tried too. So was the next higher, if the free guest and the empty sheet have that much, if moments were opposed, or if the gap for turning a spin was under 1.2 eV. Where a low-lying state had two or more unpaired electrons on separate atoms, one start with those opposed was tried as well. The values of HSE06+D3(BJ), rev-vdW-DF2, RPBE+D3(0) are single points at those structures, from r²SCAN+rVV10's lowest spin state and any of another total within 0.4 eV, and not their own minima or saddles. D3 is added by the library dftd3, with no three-body term. Each value under energies includes the change that r²SCAN+rVV10 gave on a shifted 4×4 k-mesh. The periodic cell is neutral, with one guest, and the sheet free-standing, with no substrate or field. Spin is collinear, with no spin–orbit coupling. Energies are static, with no zero-point or thermal terms, except where they say so.", "search": "The learned potential PET-MAD-S 1.6 proposed the structures: it dropped the atom on up to ten spots of each face (or of one, where they're alike) and put it at 16 random places in the sheet, all within 2.3 Å of the defect's middle. The minima and tops given here were then relaxed in r²SCAN+rVV10, with every atom free and the cell fixed, by our own optimiser. A hop's images were roughly relaxed across it, each with a spring to its proposed place, and its saddle was then converged with no spring. A saddle's order was tested only in the guest's own vibrations. The atom was also dropped into the widest channel in r²SCAN+rVV10 itself, and straight over the potential's best landing if that lay within the sheet and no other drop had reached it. The path is the lowest over all those hops, which may be joined through copies by symmetry. Hops that looked far lower than the highest weren't climbed. No path was tried on which the atom stays behind in place of one of the sheet's, or carries one away, so a lower route may exist.", "lab_check": "This kind missed its only measured barrier: r²SCAN+rVV10 gives 4.2 eV for H through flat graphene, four times the 1.0 eV that one lab infers for it (Sun et al., arXiv:1912.09220), perhaps of another process. H's binding to graphene is within 3% of a value inferred from its lifetime on graphite, and Si's bond in graphene's vacancy within 4% of its imaged length. Six of seven observed sites or moments are right. The exception is H on h-BN, which is seen on B in a thin film, and here rests unbonded. Nothing is checked for the chalcogenides, or for a barrier at a defect.", "known_errors": "The search can miss a lower path or minimum. Two random cases that were searched again, harder and from another seed, gave the same within 1 meV, which is too few to say how often. The cell's size is still untested for atoms. The other functionals are at the main one's lattice constant, so part of their spread is strain. In graphene and h-BN, RPBE gains about 0.8 eV for each Å by which the sheet's bonds lengthen in all, which can be most of a low barrier, and rev-vdW-DF2 a third of that. ", "definitions": "A minimum counts if the guest has pulled none of the sheet's atoms from its place and lies within 3.1 Å of the defect's axis, or else only where no other was found. A landing is the lowest such one that an atom dropped from that side relaxed into, which can lie within the sheet, or any lower one on the paths at over 0.5 Å from the middle on that side, if the way from there has the same top. A barrier is the path's top over that landing, so it leaves out the energy to get away again afterwards. The binding energy is the free atom's and the empty sheet's, less that of the deepest minimum that counts, which needn't lie on the path. A height is over the sheet's middle plane, as that lies about the atom. ", "empty_sheet": {"cell": "C71", "lattice_constant_A": 2.456, "faces_are_alike": true, "widest_straight_channel_radius_to_the_nuclei_A": 1.4, "buckling_A": 0.0, "cell_moment_muB": {"r²SCAN+rVV10": 2.0, "HSE06+D3(BJ)": 2.0, "rev-vdW-DF2": 1.85, "RPBE+D3(0)": 1.96}, "about": "It was relaxed from the lowest form that an earlier search, in our DFT code, had found from starts near the plain cut. One whose atoms have hopped to other sites could be lower.", "largest_move_as_the_opening_relaxed_A": 0.2}, "free_atom_moment_muB": {"r²SCAN+rVV10": 2.0, "HSE06+D3(BJ)": 2.0, "rev-vdW-DF2": 2.0, "RPBE+D3(0)": 2.0}, "outcome": "From above the atom relaxes as far as it does from below, so no barrier was found on the way in. What holds it back is the depth of its minimum. In r²SCAN+rVV10 the opening holds the atom 14.5 eV more tightly than the perfect sheet's face does, so getting away costs more than passing. The guest is one of the sheet's own elements, so it can fill an empty site, or change places with one of the sheet's atoms. Only its own passage was searched, and such an exchange may be far easier, so no rate is given.", "energies": {"barrier_from_above_eV": {"r²SCAN+rVV10": 0.0}, "binding_energy_eV": {"r²SCAN+rVV10": 15.54, "HSE06+D3(BJ)": 16.07, "rev-vdW-DF2": 15.48, "RPBE+D3(0)": 14.99}, "deepest_minimum_over_an_adatom_on_the_perfect_sheet_eV": {"r²SCAN+rVV10": -14.54, "HSE06+D3(BJ)": -15.1, "rev-vdW-DF2": -14.14, "RPBE+D3(0)": -13.85}}, "agreement": {"binding_energy": "The 4 functionals span 1.08 eV (7% of r²SCAN+rVV10's value), and agree on the sign."}, "landing_from_above": {"height_A": 0.0, "nearest_neighbours_A": {"C": [1.42, 1.42, 1.42]}, "moment_in_the_guest's_paw_sphere_muB": 0.0, "largest_move_of_a_sheet_atom_A": 0.2, "cell_moment_muB": 0}, "structures": {"about": "Cartesian positions in Å, from r²SCAN+rVV10, of the guest and then of 24 of the sheet's atoms about its way.", "cell": [[14.737, 0.0, 0.0], [-7.368, 12.762, 0.0], [0.0, 0.0, 14.0]], "empty": ["C 1.19 -0.51 0.00", "C -1.14 1.99 0.00", "C 0.15 1.28 0.00", "C -1.18 3.46 0.00", "C 1.15 -1.98 0.00", "C 2.40 -2.75 0.00", "C 2.46 0.05 0.00", "C 3.68 -0.68 0.00", "C 1.28 2.10 0.00", "C 2.53 1.46 0.00", "C 0.02 4.22 0.00", "C 1.25 3.53 0.00", "C 3.66 -2.09 0.00", "C 3.73 2.15 0.00", "C -3.73 -0.74 0.00", "C -3.72 -2.15 0.00", "C -2.50 -2.86 0.00", "C -2.50 -0.04 0.00", "C -1.37 -0.79 0.00", "C -3.65 2.10 0.00", "C -2.43 1.38 0.00", "C 0.00 -4.21 0.00", "C -1.28 -2.15 0.00", "C -0.02 -2.80 0.00"], "landing_from_above": ["C 0.00 0.00 0.00", "C 1.23 -0.71 0.00", "C -1.23 2.13 0.00", "C 0.00 1.42 0.00", "C -1.23 3.55 0.00", "C 1.23 -2.13 -0.01", "C 2.46 -2.84 0.00", "C 2.46 0.00 0.00", "C 3.68 -0.71 0.00", "C 1.23 2.13 0.00", "C 2.46 1.42 0.00", "C 0.00 4.25 0.00", "C 1.23 3.55 0.00", "C 3.68 -2.13 0.00", "C 3.68 2.13 0.00", "C -3.68 -0.71 0.00", "C -3.68 -2.13 0.00", "C -2.46 -2.84 0.00", "C -2.46 0.00 0.00", "C -1.23 -0.71 0.00", "C -3.68 2.13 0.00", "C -2.46 1.42 0.00", "C 0.00 -4.25 0.00", "C -1.23 -2.13 0.00", "C 0.00 -2.84 -0.01"]}, "run_times": ["r²SCAN+rVV10 relaxations of the perfect sheet's unit in VASP, at eight lattice constants (2 atoms): 292 s on 8 vCPUs (AMD EPYC).", "r²SCAN+rVV10 relaxation in VASP, with any trials of other spin states, 5 runs (71 to 72 atoms): 1,322 to 10,787 s each on 16 vCPUs (AMD EPYC, Intel Xeon).", "a search for resting places and paths, by the learned potential PET-MAD-S 1.6 (72 atoms): 157 s on 8 vCPUs (AMD EPYC).", "single points in VASP, with any trials of other spin states, by r²SCAN+rVV10, rev-vdW-DF2, RPBE+D3(0), 2 runs (71 to 72 atoms): 3,831 to 10,283 s each on 16 vCPUs (AMD EPYC, Intel Xeon).", "single points in VASP, with any trials of other spin states, by r²SCAN+rVV10, HSE06+D3(BJ), 2 runs (71 to 72 atoms): 1,934 to 5,513 s each on 32 vCPUs (AMD EPYC).", "single points in VASP, with any trials of other spin states, by r²SCAN+rVV10, rev-vdW-DF2, RPBE+D3(0) (1 atoms): 473 s on 8 vCPUs (AMD EPYC).", "single points in VASP, with any trials of other spin states, by r²SCAN+rVV10, HSE06+D3(BJ) (1 atoms): 333 s on 8 vCPUs (AMD EPYC).", "single points in VASP, with any trials of other spin states, by r²SCAN+rVV10 (1 atoms): 150 s on 8 vCPUs (AMD EPYC)."]}